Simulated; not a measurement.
{"conductor": "Ag (fcc)", "boundary": "Σ17 (530)[001] symmetric tilt boundary", "disorientation_deg": 28.1, "series": ["The resistance of grain boundaries in Ag (fcc): symmetric tilt about [001]", "The resistance of the Σ17 (530)[001] symmetric tilt boundary in cubic conductors"], "method": "Landauer transmission at zero bias between two semi-infinite perfect crystals, from plane-wave PAW DFT in our DFT code, in r²SCAN, PBEsol and LAK (the meta-GGA of Lebeda, Aschebrock and Kümmel), all on one structure. The junction's potential comes from a slab of 140 atoms, with about 15 Å or more of each crystal, k-points that span 38 Å or more, a Gaussian smearing of 0.1 eV and no search for lower electronic states. Each crystal's potential comes from a bulk run of its own. The plane waves fade out smoothly around 420 eV in r²SCAN, 330 eV in PBEsol and 570 eV in LAK. The conductance per area, G, is averaged over the electrons' energies at 300 K, with the atoms at rest, and is summed over 964 inequivalent k-points in r²SCAN, which the program refined. With G₁ and G₂ the perfect crystals' ballistic conductances, the specific resistance is 1/G − (1/G₁ + 1/G₂)/2, a formula that takes the arriving electrons' directions to be randomised. 1 fΩ m² is 10⁻¹⁵ Ω m². In r²SCAN, PBEsol and LAK we left out the program's second self-consistent run, at 300 K and on refined k-points.", "structure_found_by": "The clean boundary is flat, ordered and at 0 K. 842 trials on interatomic potentials, ranked by the learned potential PET-MAD, proposed its forms. r²SCAN relaxed the best in a periodic bicrystal, whose boundaries are about 13 Å apart, and this is the lowest that ended soundly, or the simplest that ties with it. It was then set between two perfect crystals at r²SCAN's lattice, which were held at the offset of that bicrystal's grains, and r²SCAN relaxed the 19 Å between them again, in a slab with about 7 Å or more of each.", "tests": "On 15 ordered grain boundaries in 11 conductors, 25 Å of each crystal in the slab changed the resistance by at most 0.5%. Relaxing a region about 10 Å thicker around each of those boundaries changed its resistance by at most 2%. As a second code, SIESTA with TBtrans repeated 200 of our smaller ordered boundaries in PBEsol, on the same structures and by the same formula. Of those, 95 had a guest, and 183 were drawn at random. It gave no result on 2 more. Our DFT code's whole resistance differed from SIESTA's by a median 1.3%, and by at most 20%.", "lab_check": "This method missed its lab check. As a share of what measured polycrystals show for each boundary crossed, which is itself uncertain by up to twofold, the median resistance of clean coincidence boundaries was about 90% in Al, 20% in Cu and 20% in Ni. Against less certain measurements it was about 50% in Au and 80% in Mo. Aluminium's coherent twin resisted 9 times as much as in its one measurement, in each of two programs. Earlier studies by this method missed too, as real boundaries in bulk metals resisted more than the calculated ones.", "results": {"r²SCAN": {"specific_resistance_fOhm_m2": 0.134, "conductance_per_fOhm_m2": 0.8, "perfect_crystal's_ballistic_conductance_per_fOhm_m2": 0.896, "percent_of_channels_reflected": 10.7, "program's_estimate_of_the_k_sum's_error_in_the_conductance_percent": 0.2}, "PBEsol": {"specific_resistance_fOhm_m2": 0.142, "conductance_per_fOhm_m2": 0.7928, "perfect_crystal's_ballistic_conductance_per_fOhm_m2": 0.893, "percent_of_channels_reflected": 11.3, "program's_estimate_of_the_k_sum's_error_in_the_conductance_percent": 0.2}, "LAK": {"specific_resistance_fOhm_m2": 0.129, "conductance_per_fOhm_m2": 0.8032, "perfect_crystal's_ballistic_conductance_per_fOhm_m2": 0.896, "percent_of_channels_reflected": 10.4, "program's_estimate_of_the_k_sum's_error_in_the_conductance_percent": 0.2}}, "range_across_methods_as_percent_of_their_mean": 9.5, "resistivity_that_one_such_boundary_across_a_line_every_10_nm_would_add_uOhm_cm": {"r²SCAN": 1.34, "PBEsol": 1.42, "LAK": 1.29}, "copper_calculated_likewise": {"boundary": "Σ17 (530)[001] symmetric tilt boundary", "specific_resistance_fOhm_m2": {"r²SCAN": 0.137, "PBEsol": 0.135, "LAK": 0.141}, "this_boundary's_over_that": {"r²SCAN": 0.98, "PBEsol": 1.1, "LAK": 0.91}}, "the_boundary": {"about": "In r²SCAN, for the clean boundary in the periodic bicrystal. A bond joins atoms within 3.5 Å. An atom is disturbed if its neighbours lie, as a root mean square, over a tenth of the shortest bond from their places in either grain.", "lattice_constants_A": [4.105, 4.105, 4.105], "energy_J_m2": 0.537, "excess_volume_A3_per_A2": 0.31, "repeat's_area_A2": 49.1, "the_boundary's_plane_is": "a glide plane", "disturbed_atoms_per_nm2": 24.4, "net_bonds_missing_per_nm2": 12.2, "shortest_distances_A": {"bicrystal": {"Ag–Ag": 2.63}, "bulk": {"Ag–Ag": 2.9}}}, "its_electrons": {"method": "r²SCAN", "percent_reflected_at_0.15_eV_below_the_Fermi_level_at_it_and_0.15_eV_above": [9.8, 11, 12], "least_and_most_Bader_charge_e": {"between_the_crystals": {"Ag": [-0.04, 0.03]}, "in_the_lower_crystal": {"Ag": 0.0}}}, "structure": {"repeat_in_the_plane_A": [[4.105, 0.0, 0.0], [0.0, 11.9682, 0.0]], "lower_crystal": {"fills_the_heights_below_A": 3.325, "vectors_A": [[-4.105, 0.0, 0.0], [0.0, -11.9682, 0.0], [2.0525, -4.5761, 0.352]], "atoms_A": [["Ag", 1.026, 11.264, 6.317]]}, "atoms_between_A": [["Ag", 1.026, -0.003, 3.506], ["Ag", 3.079, 7.391, 3.84], ["Ag", 1.026, 2.812, 4.199], ["Ag", 3.079, 10.209, 4.56], ["Ag", 1.026, 5.622, 4.906], ["Ag", 3.079, 1.047, 5.256], ["Ag", 1.026, 8.455, 5.593], ["Ag", 3.079, 3.864, 5.971], ["Ag", 1.026, 11.254, 6.339], ["Ag", 3.079, 6.685, 6.638], ["Ag", 1.026, 2.115, 6.997], ["Ag", 3.079, 9.512, 7.385], ["Ag", 1.026, 4.913, 7.728], ["Ag", 3.079, 0.341, 8.061], ["Ag", 1.026, 7.772, 8.348], ["Ag", 3.079, 3.175, 8.813], ["Ag", 1.026, 10.527, 9.196], ["Ag", 3.079, 5.967, 9.42], ["Ag", 1.026, 1.446, 9.745], ["Ag", 3.079, 8.823, 10.285], ["Ag", 1.026, 4.195, 10.632], ["Ag", 3.079, 11.573, 10.856], ["Ag", 1.026, 7.078, 11.005], ["Ag", 3.079, 2.528, 11.777], ["Ag", 3.079, 5.355, 12.248], ["Ag", 1.026, 9.7, 12.291], ["Ag", 1.026, 0.731, 12.357], ["Ag", 1.026, 6.715, 13.613], ["Ag", 1.026, 3.716, 13.679], ["Ag", 3.079, 11.339, 13.722], ["Ag", 3.079, 8.512, 14.193], ["Ag", 1.026, 1.093, 14.965], ["Ag", 3.079, 5.589, 15.114], ["Ag", 1.026, 10.179, 15.338], ["Ag", 3.079, 2.839, 15.685], ["Ag", 1.026, 7.43, 16.225], ["Ag", 3.079, -0.017, 16.55], ["Ag", 1.026, 4.543, 16.774], ["Ag", 3.079, 9.159, 17.158], ["Ag", 1.026, 1.788, 17.622], ["Ag", 3.079, 6.325, 17.909], ["Ag", 1.026, 10.897, 18.242], ["Ag", 3.079, 3.528, 18.585], ["Ag", 1.026, 8.1, 18.973], ["Ag", 3.079, 0.701, 19.332], ["Ag", 1.026, 5.27, 19.632], ["Ag", 3.079, 9.848, 19.999], ["Ag", 1.026, 2.471, 20.377], ["Ag", 3.079, 7.031, 20.714], ["Ag", 1.026, 11.606, 21.064], ["Ag", 3.079, 4.225, 21.41], ["Ag", 1.026, 8.796, 21.771], ["Ag", 3.079, 1.407, 22.13], ["Ag", 1.026, 5.981, 22.464]], "upper_crystal": {"fills_the_heights_above_A": 22.646, "vectors_A": [[4.105, 0.0, 0.0], [0.0, 11.9682, 0.0], [-2.0525, 4.5761, 0.352]], "atoms_A": [["Ag", 3.079, 0.704, 19.302]]}}, "run_times": ["r²SCAN relaxation between two leads, in our DFT code (94 atoms): 104 s on 32 vCPUs (AMD EPYC).", "r²SCAN transmission in our DFT code (140 atoms): 142 s on one H100.", "PBEsol transmission in our DFT code (140 atoms): 105 s on one H100.", "LAK transmission in our DFT code (140 atoms): 167 s on one H100."]}